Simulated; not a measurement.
{"formula": "LiBa2AlSi2", "space_group": "Ibam", "property": "orbital make-up of the electronic states", "method": {"name": "r²SCAN, with Löwdin's projections of the states", "program": "our DFT code", "known_error": "In our tests on 61 crystals, our DFT code and VASP agreed within 0.05 eV on a centre and 1 point on a share nine times in ten, but another choice of orbitals often changes a share by 10 to 60% of itself, and typically moves a centre by 0.1 eV, or by 0.3 for an early metal's d and 0.7 for a metal's p."}, "notes": ["Our DFT code projects the states on free atoms' orbitals, made orthogonal by Löwdin's method, and our own script averages over energy, so counts and shares are approximate.", "A shell's centre is the mean energy of the middle 80% of its filled states, over all its element's atoms, and its marks are the means around their 10% and 90% points. Its count includes its share of the bonds, so a formally empty shell has one too.", "Energies are from the Fermi level, and states are counted down to −17 eV. A shell may have gaps between its marks, so its centre is a mean and needn't be a level. Weight in a distant band can pull a mark far out, and the centre too.", "Densities of states are of both spins, and are converged to about 5%, except beside narrow peaks and in dips. Those at the Fermi level are averaged over about 0.1 eV, so beside a steep edge they take in its tail.", "The rest of the states lies in shells that aren't named, such as most elements' outer s, or in no orbital, as between the atoms. Most metals' empty p shells aren't projected on, so their neighbours' counts and shares take in part of that weight.", "The empty d shell of Ba is projected on for the shares, and not for the counts.", "The d shell of Ba is wide enough to take in part of the neighbours' states, so its weight at the Fermi level can be too high.", "These states are calculated without spin–orbit coupling, which would split Ba 5p."], "structure": {"cell": {"a": 6.514, "b": 15.207, "c": 6.445}, "sites": [["Li", "4a", 0, 0, 0.25], ["Ba", "8j", 0.2391, 0.1616, 0], ["Al", "4b", 0.5, 0, 0.25], ["Si", "8j", 0.2288, 0.4062, 0]], "relaxed_in": "r²SCAN", "starting_structure": "a calculated one from the Alexandria database"}, "values": {"filled_shells": {"Ba 5p": {"electrons_per_atom": 6.0, "centre_eV": -14.11, "lower_mark_eV": -14.4, "upper_mark_eV": -13.7}, "Al 3p": {"electrons_per_atom": 2.2, "centre_eV": -4.12, "lower_mark_eV": -9.0, "upper_mark_eV": -1.6}, "Si 3p": {"electrons_per_atom": 3.9, "centre_eV": -1.85, "lower_mark_eV": -4.3, "upper_mark_eV": -0.6}}, "states_at_the_fermi_level_per_eV_per_atom": 0.078, "mean_states_per_eV_per_atom_in_ranges_from_the_fermi_level": {"−1.5 to 0 eV": 0.46, "−0.3 to 0 eV": 0.11, "0 to 0.3 eV": 0.078, "0 to 1.5 eV": 0.46}, "shares_at_the_fermi_level_percent": {"Si 3p": 57, "Ba 5d": 35, "Al 3p": 2, "the rest": 7}, "states_at_the_fermi_level_per_eV_per_atom_of_its_element": {"Ba 5d": 0.081, "Al 3p": 0.008, "Si 3p": 0.13}}, "ground_state": {"method": "r²SCAN", "program": "our DFT code", "energy_above_hull_meV_per_atom": 0, "magnetic_order": "none"}, "notes_on_the_results": {"notes": ["Within 1.5 eV of the Fermi level the density of states, per eV and atom and averaged over about 0.1 eV, is highest (1.07) at +0.80 eV. It stays above half of that from +0.58 to +1.03 eV. Within 1.5 eV of the Fermi level it is lowest (0.065) at +0.10 eV."]}, "run_times": {"this_property": ["Our DFT code, r²SCAN single point with density of states, 2 runs (12 atoms, 6×6×6 k-mesh, 11×11×11 k-mesh for the density of states): 26 to 39 s each on 16 vCPUs (Intel Xeon).", "Of these, the runs added for the analysis of the shells (methods run: r²SCAN) used 6.9 vCPU-minutes.", "Of these, the runs added for the analysis of the Fermi level (methods run: r²SCAN) used 10 vCPU-minutes.", "A calculation may also rest on runs that weren't added for it."]}}